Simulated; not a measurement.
{"reaction": "[Sn(C₂H₈NO)(OH)(H₂O)₂]²⁺ ⇌ [Sn(C₂H₇NO)(OH)(H₂O)]⁺ + H₂O + H⁺", "what": "Loss of a proton from Sn(II) with 1 × ethanolamine, at a net charge of +2", "ligand": {"name": "ethanolamine", "as_a_neutral_molecule": "C₂H₇NO", "SMILES_without_its_movable_protons,_and_with_its_donors_numbered": "[NH2:1]CC[O-:2]"}, "about": "An equilibrium in water at 25 °C and infinite dilution, of the sort that decides what wet etches, cleans and polishes dissolve and keep in solution. A complex here has one central atom, and is given in its lowest form found, with whatever number of bound waters that has. Ions and ligands are crossed to fill series, so many of these species would really precipitate, polymerise or react further, or form too slowly to be seen, and none of that is considered.", "series": ["Loss of a proton from M(II) with 1 × ethanolamine, at a net charge of +2", "Loss of a proton from Sn(II) with 1 × L, at a net charge of +2", "Loss of a proton from Sn(II) with n × ethanolamine, at a net charge of +2", "Loss of a proton from Sn(II) with 1 × ethanolamine, at a net charge of q"], "method": {"solvent": "There are two models of the water, both inside a continuum. The fuller one gives each solute 12 explicit outer waters, beyond any that are bound to its centre. The other has no outer waters. The continuum has no hydrogen bonds, and hydrates small or highly charged ions too weakly, so without outer waters a reaction that neutralises charge is often too favourable by many powers of ten.", "structures": "The learned potential OrbMol-v2, with a cheap continuum and corrections from DFT, searched the number of bound waters, the donors, the protons' places, the shape and the conformation. The lowest forms were then relaxed in B3LYP-D4 by PySCF, in C-PCM water with SMD's radii, with def2-SVP on H to F, def2-TZVP on heavier atoms (less the main groups' f functions), and diffuse functions on N, chalcogens and halogens. They were ranked by their free energy in ωB97M-V, the main method, less 8 kJ/mol for each bound water, which is our estimate of its gain from outer waters. The lowest was given outer waters, as were any close second and any likely form with one or two more bound waters, which may last only among outer ones. The lowest of those was then taken, by that method and the potential's vibrations, or by DFT's own where those were in doubt. It's used in every method. The model with no outer waters uses the form from which that cluster was begun, which needn't be its own lowest. Except under its clusters, a species is described below as it is with no outer waters.", "outer_waters": "The learned potential searched about 250 arrangements of the outer waters on that form, and B3LYP-D4 relaxed the whole of the likeliest cluster in which the solute keeps its protons and ligands. Its vibrations are from one-sided differences of DFT's forces, less the potential's estimate of their anharmonic error. A solute X has the chemical potential of X(H₂O)₁₂, less that of (H₂O)₁₂ at a twelfth of the liquid's concentration. One minimum so stands for the liquid's many arrangements. Bound waters may come off as it relaxes, which leaves more than 12 outer ones, and those further ones are subtracted at water's own chemical potential. The solute's conformation isn't searched again among the waters, so it may keep an inner hydrogen bond that they would really open. A free ligand, or an ion with only water's ligands, usually has the mean of two or three independent searches. Any CCSD(T) value with outer waters is ωB97M-V's, plus what CCSD(T) changes in the reaction without them, in which each proton is for this counted as H₃O⁺ less H₂O. There is none if a species has another form among the waters.", "free_energies": "All methods share the terms for nuclear motion: a rigid rotor with B3LYP-D4's unscaled harmonic vibrations, from differences of its forces, with Grimme's free-rotor entropy for modes under about 100 cm⁻¹. Small imaginary wavenumbers, which waters' nearly free turns often give, count as real. The terms include the spin's multiplicity and the symmetry number, which for a complex and its clusters is that of its donors on the nearest ideal polyhedron, halved if it's chiral and its ligand isn't. A linear complex has the whole molecule's, if that is larger. Other forms, conformers and orbital degeneracy aren't counted. Solutes are at 1 mol/L, and water is the pure liquid.", "energies": "Final energies are single points by PySCF, in the def2-TZVPD basis with density fitting, in SMD's continuum of water at 25 °C, with SMD18's radii for Br and I and at least 2 Å for each metal. Elements past Kr have def2's scalar-relativistic core potentials, and there is no other relativity, no spin–orbit coupling and no counterpoise correction. The second continuum is C-PCM, with 1.2 times the van der Waals radii (1.32 Å for H, and at least 2.4 Å for metals) and no surface tensions. The values in a vacuum are on the same structures. There most ions with two or more negative charges don't bind their last electrons, which only the basis holds in. CCSD(T) is a composite estimate of its basis limit in a vacuum, with ωB97M-V's solvation energy added: Hartree–Fock in quadruple zeta, MP2's correlation extrapolated from triple and quadruple zeta (both by PySCF), and Psi4's DLPNO-CCSD(T) less its local MP2 in triple zeta, with its normal cut-offs, but for a tight one on pairs and looser ones on triples. The bases are jun-cc-pV(n+d)Z for H, B to F and Al to Cl, cc-pwCVnZ for the d block, and aug-cc-pwCVnZ less its highest diffuse shell for the heavier p block, with core potentials from Cu on. The d block's outer cores and the heavier p block's d shells are correlated, and other cores are frozen. On 14 small reactions of ours, the local approximation was 0.014 eV (0.6% of their mean size) from canonical CCSD(T) on average, and at most 0.04 eV (3%), and bound every complex a little too weakly.", "water": "With outer waters, a water molecule's chemical potential is the step from (H₂O)₁₂ to (H₂O)₁₃, by the means of about 16 searches of each. Without them, it's that of one molecule in the continuum, at 55.34 mol/L.", "protons": "With outer waters, the proton's chemical potential is calculated, as the step from (H₂O)₁₂ to H⁺(H₂O)₁₂. Without them it isn't calculated: its hydration free energy is −1112.5 kJ/mol, which Tissandier and colleagues derived from measurements (as given by Kelly, Cramer and Truhlar, J. Phys. Chem. B 111, 408).", "properties": "Charges, spins and Wiberg's bond orders are of ωB97M-V's orbitals in SMD, in intrinsic atomic orbitals that are built on the free atoms' Hartree–Fock orbitals. The frontier levels are that calculation's too, where the lowest empty one is often a diffuse state, and the dipole is about the centre of mass.", "tests": "Of 464 species that were searched again with twice the starts, 13 came out over 14 kJ/mol lower with outer waters, which is 2.5 powers of ten in a constant, and 13 as much higher. The largest fall was 25 kJ/mol. Of 925 searches of outer waters on ions that had several, 1 ended over 25 kJ/mol above their middle one, or the lower of two. Such a stray is left out, but wouldn't be noticed in a complex with a ligand, which nearly always has only one. In 189 reactions with no outer waters, ωB97M-V/def2-QZVPPD was 2.9 kJ/mol from the main method on average (4.2% of their free energies' mean size). In 189 reactions with no outer waters, ωB97M-V by Psi4 was 0.9 kJ/mol from the main method on average (1.3% of their free energies' mean size).", "runs": "The runs below include those on rival forms, whose warnings needn't apply to the forms that are used."}, "results": [{"model": "with 12 outer waters", "equation": "[Sn(C₂H₈NO)(OH)(H₂O)₂]²⁺ ⇌ [Sn(C₂H₇NO)(OH)(H₂O)]⁺ + H₂O + H⁺", "known_error": "Against 183 pKa values of complexes and oxoacids that were measured, or follow from measured constants, ωB97M-V's values with 12 outer waters were 1.6 powers of ten off on average (26% of their mean size), with a mean error of −0.3. The other methods' average misses were: PBE0-D3(BJ) 2.2, r²SCAN-D4 2.6, CCSD(T) 2.1 (on 81). Between like-charged cases that differ only in the ion or the ligand, the 1548 changes were off by 55% of their measured mean size, and 90% of the 1221 of a power of ten or more had the right sign. Within one oxidation state, the 563 changes were off by 80% of their measured mean size, and 85% of the 362 of a power of ten or more had the right sign. The check of ωB97M-V, whose marks were 2 powers of ten, 50% and 85%, was missed. For the 27 with this case's charges, the mean error was −0.4, with a standard deviation of 1.6. For the 5 with this ion, the mean error was −0.6, with a standard deviation of 1.8. Too few have this ligand to give an error for those.", "scatter": "Independent searches of one solute's outer waters scatter by about 6 kJ/mol, which here is a standard deviation of about 1.4 in the value.", "pKa": {"ωB97M-V": 6.4, "PBE0-D3(BJ)": 4.2, "r²SCAN-D4": 4.4}, "agreement": "The 3 methods agree in sign, and span 2.2, or 34% of ωB97M-V's value. They share the structures and the model of the water, whose errors aren't in that spread."}, {"model": "with no outer waters", "equation": "[Sn(C₂H₈NO)(OH)(H₂O)₃]²⁺ ⇌ [Sn(C₂H₇NO)(OH)(H₂O)]⁺ + 2 H₂O + H⁺", "known_error": "Against 184 pKa values of complexes and oxoacids that were measured, or follow from measured constants, ωB97M-V's values with no outer waters were 3.7 powers of ten off on average (61% of their mean size), with a mean error of −1.6. The other methods' average misses were: PBE0-D3(BJ) 3.7, r²SCAN-D4 3.6, LC-ωPBE-D3(BJ) 3.8, CCSD(T) 4.3 (on 98). Between like-charged cases that differ only in the ion or the ligand, the 1583 changes were off by 91% of their measured mean size, and 87% of the 1256 of a power of ten or more had the right sign. Within one oxidation state, the 564 changes were off by 118% of their measured mean size, and 85% of the 363 of a power of ten or more had the right sign. The check of ωB97M-V, whose marks were 2 powers of ten, 50% and 85%, was missed. For the 27 with this case's charges, the mean error was −3.1, with a standard deviation of 2.6. For the 5 with this ion, the mean error was −3.4, with a standard deviation of 1.6. Too few have this ligand to give an error for those.", "pKa": {"ωB97M-V": -2.4, "PBE0-D3(BJ)": 0.6, "r²SCAN-D4": 0.0, "LC-ωPBE-D3(BJ)": -0.5, "CCSD(T)": -1.9}, "agreement": "The 5 methods differ in sign, and span 3.0, or 125% of ωB97M-V's value. They share the structures and the model of the water, whose errors aren't in that spread.", "in_another_continuum": {"ωB97M-V in C-PCM": -3.5}}], "free_energy's_parts_kJ_per_mol": {"ωB97M-V energy in a vacuum": 742.5, "ωB97M-V SMD solvation": 463.1, "the protons' cited hydration": -1112.5, "B3LYP-D4 nuclear motion, with spin and symmetry": -106.7, "total with no outer waters": -13.6, "ωB97M-V change to the model with outer waters": 50.3, "total with 12 outer waters": 36.7}, "species": [{"species": "[Sn(C₂H₈NO)(OH)(H₂O)₃]²⁺", "spin": "singlet", "coordination_number": 5, "shape": "irregular, and nearest to square pyramidal", "bonds_to_the_centre": [{"donor": "alcohol OH of C₂H₈NO", "B3LYP-D4_lengths_Å": [2.444], "ωB97M-V_bond_orders": [0.26]}, {"donor": "OH", "B3LYP-D4_lengths_Å": [2.092], "ωB97M-V_bond_orders": [0.61]}, {"donor": "H₂O", "B3LYP-D4_lengths_Å": [2.415, 2.588, 2.874], "ωB97M-V_bond_orders": [0.28, 0.2, 0.11]}], "ωB97M-V_charges_e": {"Sn": 1.16, "C₂H₈NO": 0.99, "H₂O, on average": 0.12, "OH": -0.52}, "the_ligands'_movable_protons_are_on": {"amine N": 1, "alcohol O, bound to the centre": 1}, "most_positive_proton": {"on": "O", "ωB97M-V_charge_e": 0.433, "B3LYP-D4_bond_length_Å": 0.972}, "ωB97M-V_levels_eV": {"highest filled": -9.728, "lowest empty": 0.581}, "ωB97M-V_dipole_D": 7.15, "ωB97M-V_SMD_solvation_energy_kJ_per_mol": -808.3, "CCSD_T1_diagnostic": 0.0118, "B3LYP-D4_zero_point_energy_kJ_per_mol": 519.2, "symmetry_number": 1, "searched": {"relaxations by the learned potential": 176, "constitutions ranked by DFT": 20, "forms that DFT began to relax": 9}, "other_forms": [{"form": "[Sn(C₂H₇NO)(H₂O)₃]²⁺", "spin": "singlet", "shape": "square pyramidal", "donors": {"amine N of C₂H₇NO": 1, "alcohol OH of C₂H₇NO": 1, "H₂O": 3}, "the_ligands'_movable_protons_are_on": {"alcohol O, bound to the centre": 1}, "free_energy_above_it_with_no_outer_waters_kJ_per_mol": {"ωB97M-V": -5.0, "PBE0-D3(BJ)": -3.3, "r²SCAN-D4": 1.7, "LC-ωPBE-D3(BJ)": -5.8}}, {"form": "[Sn(C₂H₈NO)(OH)(H₂O)₂]²⁺", "spin": "singlet", "shape": "seesaw", "donors": {"alcohol OH of C₂H₈NO": 1, "OH": 1, "H₂O": 2}, "the_ligands'_movable_protons_are_on": {"amine N": 1, "alcohol O, bound to the centre": 1}, "free_energy_above_it_with_no_outer_waters_kJ_per_mol": {"ωB97M-V": -0.7, "PBE0-D3(BJ)": 0.8, "r²SCAN-D4": 3.0, "LC-ωPBE-D3(BJ)": -2.4}}], "B3LYP-D4_harmonic_wavenumbers_cm⁻¹": "51i 18 49 56 72 88 104 120 129 147 161 185 189 198 204 218 253 255 262 286 302 354 368 395 444 452 467 520 564 618 831 851 880 965 1015 1090 1128 1150 1270 1335 1365 1388 1422 1444 1459 1537 1565 1573 1586 1609 1630 2643 3074 3090 3141 3156 3452 3514 3595 3732 3746 3761 3790 3812 3825 3845", "B3LYP-D4_atoms_Å": "Sn 0.000 0.000 0.000; N 2.121 -2.665 1.965; C 2.132 -1.817 3.188; C 0.838 -1.047 3.370; O 0.617 -0.053 2.364; H 1.356 -3.350 1.993; H 2.001 -2.080 1.073; H 2.286 -2.470 4.057; H 2.988 -1.132 3.107; H 0.862 -0.562 4.358; H -0.028 -1.723 3.340; O 2.008 1.797 1.000; O -0.680 -1.381 -2.080; O -1.047 -2.023 0.801; O 1.754 -1.123 -0.202; H -1.609 -1.909 1.586; H 1.790 -1.642 -1.021; H 2.883 1.662 0.601; H 0.063 -1.584 -2.673; H -1.622 -2.413 0.121; H 2.997 -3.193 1.880; H 1.850 2.753 0.951; H -1.321 -0.909 -2.636; H 1.319 0.630 2.363", "forms_compared_with_outer_waters": {"about": "Each is from its own search, and as DFT left it. Their free energies are by ωB97M-V and the learned potential's vibrations, and are unsure by about 10 kJ/mol. ", "forms": [{"form": "[Sn(C₂H₈NO)(OH)(H₂O)₂]²⁺", "spin": "singlet", "shape": "seesaw", "donors": {"alcohol OH of C₂H₈NO": 1, "H₂O": 2, "OH": 1}, "the_ligands'_movable_protons_are_on": {"amine N": 1, "alcohol O, bound to the centre": 1}, "free_energy_kJ_per_mol": 0}, {"form": "[Sn(C₂H₇NO)(H₂O)₃]²⁺", "spin": "singlet", "shape": "square pyramidal", "donors": {"amine N of C₂H₇NO": 1, "alcohol OH of C₂H₇NO": 1, "H₂O": 3}, "the_ligands'_movable_protons_are_on": {"alcohol O, bound to the centre": 1}, "free_energy_kJ_per_mol": 22}]}, "its_clusters_with_outer_waters": [{"its_form_in_this_cluster": {"form": "[Sn(C₂H₈NO)(OH)(H₂O)₂]²⁺", "spin": "singlet", "shape": "seesaw", "donors": {"alcohol OH of C₂H₈NO": 1, "H₂O": 2, "OH": 1}, "the_ligands'_movable_protons_are_on": {"amine N": 1, "alcohol O, bound to the centre": 1}}, "hydrogen_bonds_given_to_the_outer_waters": 8, "hydrogen_bonds_taken_from_them": 1, "ωB97M-V_charge_on_them_e": 0.45, "B3LYP-D4_bonds_to_the_centre_Å": {"alcohol OH of C₂H₈NO": [2.557], "OH": [2.1], "H₂O": [2.246, 2.449]}, "ωB97M-V_chemical_potential_less_that_with_no_outer_waters_kJ_per_mol": -27.8}], "the_first_cluster's_B3LYP-D4_atoms_Å": "Sn 0.000 0.000 0.000; N 2.927 -2.100 1.597; C 3.106 -1.166 2.739; C 1.811 -0.487 3.152; O 1.296 0.407 2.166; H 2.385 -2.938 1.885; H 2.464 -1.628 0.779; H 3.501 -1.741 3.588; H 3.856 -0.420 2.448; H 2.005 0.065 4.087; H 1.030 -1.232 3.357; O 3.200 2.193 1.591; O -0.669 -1.320 -1.952; O -0.267 -1.940 1.099; O 1.909 -0.672 -0.560; H -0.818 -1.952 1.921; H 1.905 -1.210 -1.378; H 3.680 1.668 0.910; H 0.100 -1.823 -2.306; H -0.405 -2.816 0.636; H 3.845 -2.413 1.247; H 3.777 2.176 2.389; H -1.386 -1.990 -1.793; H 1.975 1.116 1.974; O -1.708 -2.168 3.379; H -1.334 -1.718 4.153; H -2.645 -1.914 3.363; O 5.272 -2.055 -0.116; H 5.053 -1.100 -0.252; H 6.237 -2.124 -0.166; O -0.668 -4.398 0.155; H -0.849 -4.713 1.072; H 0.237 -4.738 -0.064; O 1.783 -4.535 2.598; H 2.264 -4.928 3.341; H 0.820 -4.670 2.788; O 1.894 -5.303 -0.076; H 2.552 -4.750 -0.556; H 2.017 -5.095 0.876; O 4.255 0.491 -0.361; H 4.475 0.953 -1.184; H 3.337 0.103 -0.502; O -0.911 -4.809 2.859; H -1.283 -3.955 3.167; H -1.338 -5.521 3.392; O 3.711 -3.783 -1.550; H 4.317 -3.163 -1.069; H 4.285 -4.332 -2.106; O -2.040 -6.888 4.269; H -1.766 -6.929 5.199; H -3.010 -6.854 4.304; O -2.498 -3.270 -1.516; H -1.922 -3.778 -0.895; H -3.261 -2.992 -0.987; O 1.728 -2.417 -2.821; H 2.080 -2.055 -3.647; H 2.461 -2.956 -2.428; O 4.741 2.033 3.902; H 4.975 2.884 4.303; H 4.229 1.574 4.587"}, {"species": "[Sn(C₂H₇NO)(OH)(H₂O)]⁺", "spin": "singlet", "coordination_number": 4, "shape": "distorted seesaw", "bonds_to_the_centre": [{"donor": "amine N of C₂H₇NO", "B3LYP-D4_lengths_Å": [2.334], "ωB97M-V_bond_orders": [0.44]}, {"donor": "alcohol OH of C₂H₇NO", "B3LYP-D4_lengths_Å": [2.562], "ωB97M-V_bond_orders": [0.21]}, {"donor": "OH", "B3LYP-D4_lengths_Å": [2.076], "ωB97M-V_bond_orders": [0.66]}, {"donor": "H₂O", "B3LYP-D4_lengths_Å": [2.545], "ωB97M-V_bond_orders": [0.22]}], "ωB97M-V_charges_e": {"Sn": 1.09, "C₂H₇NO": 0.39, "H₂O": 0.12, "OH": -0.6}, "the_ligands'_movable_protons_are_on": {"alcohol O, bound to the centre": 1}, "most_positive_proton": {"on": "O", "ωB97M-V_charge_e": 0.428, "B3LYP-D4_bond_length_Å": 0.972}, "ωB97M-V_levels_eV": {"highest filled": -9.266, "lowest empty": 0.691}, "ωB97M-V_dipole_D": 5.37, "ωB97M-V_SMD_solvation_energy_kJ_per_mol": -283.6, "CCSD_T1_diagnostic": 0.0133, "B3LYP-D4_zero_point_energy_kJ_per_mol": 360.2, "symmetry_number": 0.5, "searched": {"relaxations by the learned potential": 176, "constitutions ranked by DFT": 25, "forms that DFT began to relax": 9}, "other_forms": [{"form": "[Sn(C₂H₆NO)(H₂O)₂]⁺", "spin": "singlet", "shape": "seesaw", "donors": {"amine N of C₂H₆NO": 1, "alcohol O of C₂H₆NO": 1, "H₂O": 2}, "free_energy_above_it_with_no_outer_waters_kJ_per_mol": {"ωB97M-V": 4.1, "PBE0-D3(BJ)": 3.1, "r²SCAN-D4": 4.9, "LC-ωPBE-D3(BJ)": 4.1}}, {"form": "[Sn(C₂H₇NO)(OH)]⁺", "spin": "singlet", "shape": "trigonal pyramidal", "donors": {"amine N of C₂H₇NO": 1, "alcohol OH of C₂H₇NO": 1, "OH": 1}, "the_ligands'_movable_protons_are_on": {"alcohol O, bound to the centre": 1}, "free_energy_above_it_with_no_outer_waters_kJ_per_mol": {"ωB97M-V": 1.5, "PBE0-D3(BJ)": 0.4, "r²SCAN-D4": 3.2, "LC-ωPBE-D3(BJ)": -1.0}}], "B3LYP-D4_harmonic_wavenumbers_cm⁻¹": "67 85 88 109 133 135 170 175 216 230 306 379 388 463 476 500 527 644 766 874 887 1001 1010 1078 1108 1118 1271 1308 1354 1381 1419 1450 1456 1570 1575 3062 3075 3122 3142 3459 3534 3741 3754 3793 3821", "B3LYP-D4_atoms_Å": "Sn 0.000 0.000 0.000; N -0.965 0.264 -2.109; C -2.339 0.817 -2.096; C -2.412 2.002 -1.150; O -1.977 1.620 0.169; H -0.948 -0.636 -2.596; H -0.337 0.885 -2.631; H -2.644 1.130 -3.107; H -3.022 0.023 -1.760; H -1.733 2.804 -1.475; H -3.436 2.400 -1.110; O 1.623 -1.187 -1.560; O 1.074 1.695 -0.532; H 2.000 -1.990 -1.162; H 1.678 1.965 0.178; H 2.388 -0.615 -1.743; H -2.699 1.156 0.625", "forms_compared_with_outer_waters": {"about": "Each is from its own search, and as DFT left it. Their free energies are by ωB97M-V and the learned potential's vibrations, and are unsure by about 10 kJ/mol. ", "forms": [{"form": "[Sn(C₂H₇NO)(OH)(H₂O)]⁺", "spin": "singlet", "shape": "seesaw", "donors": {"amine N of C₂H₇NO": 1, "alcohol OH of C₂H₇NO": 1, "H₂O": 1, "OH": 1}, "the_ligands'_movable_protons_are_on": {"alcohol O, bound to the centre": 1}, "free_energy_kJ_per_mol": 0}, {"form": "[Sn(C₂H₆NO)(H₂O)₂]⁺", "spin": "singlet", "shape": "seesaw", "donors": {"amine N of C₂H₆NO": 1, "alcohol O of C₂H₆NO": 1, "H₂O": 2}, "free_energy_kJ_per_mol": 14}]}, "its_clusters_with_outer_waters": [{"hydrogen_bonds_given_to_the_outer_waters": 6, "hydrogen_bonds_taken_from_them": 3, "ωB97M-V_charge_on_them_e": 0.1, "B3LYP-D4_bonds_to_the_centre_Å": {"amine N of C₂H₇NO": [2.344], "alcohol OH of C₂H₇NO": [2.434], "OH": [2.115], "H₂O": [2.603]}, "ωB97M-V_chemical_potential_less_that_with_no_outer_waters_kJ_per_mol": -2.6}], "the_first_cluster's_B3LYP-D4_atoms_Å": "Sn 0.000 0.000 0.000; N -0.709 0.256 -2.220; C -2.070 0.819 -2.337; C -2.233 1.975 -1.368; O -1.931 1.481 -0.059; H -0.639 -0.658 -2.686; H -0.030 0.876 -2.679; H -2.268 1.163 -3.364; H -2.792 0.026 -2.094; H -1.548 2.800 -1.625; H -3.268 2.352 -1.401; O 1.916 -1.126 -1.355; O 1.152 1.757 -0.239; H 2.526 -1.466 -0.654; H 2.087 1.556 0.004; H 2.461 -0.458 -1.835; H -1.876 2.230 0.614; O 1.447 2.385 -2.801; H 1.310 2.268 -1.816; H 1.452 3.341 -2.959; O 1.946 3.598 3.095; H 1.563 3.931 2.242; H 1.966 4.365 3.688; O 4.449 2.595 2.533; H 3.579 3.006 2.760; H 5.037 3.341 2.338; O 4.946 -1.432 -3.326; H 4.492 -0.592 -3.075; H 5.666 -1.165 -3.917; O -0.237 1.942 3.621; H 0.575 2.496 3.547; H -0.495 1.995 4.554; O -1.687 3.378 1.743; H -0.912 3.850 1.360; H -1.287 2.866 2.487; O 0.258 -2.564 -3.032; H 0.955 -2.155 -2.470; H 0.671 -2.674 -3.901; O 3.812 1.091 0.331; H 3.843 0.142 0.584; H 4.114 1.611 1.115; O 0.749 4.160 0.732; H 1.046 4.825 0.093; H 0.897 3.260 0.304; O 3.655 0.805 -2.416; H 2.963 1.444 -2.707; H 3.852 1.047 -1.483; O 3.764 -1.692 0.564; H 4.540 -2.076 0.076; H 3.618 -2.256 1.337; O 5.814 -2.544 -0.980; H 5.537 -2.177 -1.858; H 5.848 -3.505 -1.106"}], "run_times": ["a search by a learned potential (OrbMol-v2, with a cheap continuum), with single points and forces by B3LYP-D4 in C-PCM water in PySCF, 2 runs (23 to 24 atoms): 480 to 654 s each on 8 vCPUs (AMD EPYC, Intel Xeon).", "relaxation of the likeliest forms by B3LYP-D4 in C-PCM water, in PySCF, 2 runs (23 to 24 atoms): 407 to 1,000 s each on 8 vCPUs (AMD EPYC, Intel Xeon).", "a search by a learned potential (OrbMol-v2, with a cheap continuum), with single points by B3LYP-D4 in C-PCM water in PySCF (3 atoms): 18 s on 8 vCPUs (AMD EPYC).", "relaxation of the likeliest forms by B3LYP-D4 in C-PCM water, in PySCF (3 atoms): 17 s on 4 vCPUs (AMD EPYC).", "vibrations by B3LYP-D4 in C-PCM water, in PySCF, 2 runs (3 to 14 atoms): 5 to 432 s each on 4 vCPUs (AMD EPYC).", "def2-TZVPD single points in PySCF, in four functionals in SMD water, and in ωB97M-V also in C-PCM and a vacuum, 9 runs (3 to 24 atoms): 11 to 751 s each on 4 vCPUs (AMD EPYC, Intel Xeon).", "vibrations by B3LYP-D4 in C-PCM water, in PySCF, 5 runs (17 to 24 atoms): 192 to 605 s each on 16 vCPUs (AMD EPYC).", "a search of outer waters by a learned potential (OrbMol-v2, with a cheap continuum), 5 runs (53 to 60 atoms): 480 to 1,559 s each on 32 vCPUs (AMD EPYC, Intel Xeon).", "relaxation with outer waters by B3LYP-D4 in C-PCM water, in PySCF, 5 runs (53 to 60 atoms): 674 to 1,207 s each on 16 vCPUs (AMD EPYC, Intel Xeon).", "def2-TZVPD single points in PySCF, in three functionals in SMD water (60 atoms): 912 s on 32 vCPUs (AMD EPYC).", "def2-TZVPD single points in PySCF, in three functionals in SMD water, 4 runs (53 to 57 atoms): 1,000 to 1,160 s each on 16 vCPUs (AMD EPYC).", "vibrations with outer waters by B3LYP-D4 in C-PCM water, in PySCF, 5 runs (53 to 60 atoms): 1,559 to 2,326 s each on 32 vCPUs (AMD EPYC, Intel Xeon).", "a search for forms with more bound waters by a learned potential (OrbMol-v2, with a cheap continuum), with single points by B3LYP-D4 in C-PCM water in PySCF (20 atoms): 38 s on 8 vCPUs (Intel Xeon)."]}